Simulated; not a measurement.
{"formula": "Sr2GaIrO6", "space_group": "C2/m", "property": "band gap", "method": {"name": "HSE06, without phonons or spin–orbit coupling", "program": "dft", "known_error": "In our one test on a magnet of a 4d or 5d metal HSE06's gap was about 2 eV wider than the measured one, and in 44 magnetic insulators of 3d metals it missed by 0.7 eV on average."}, "notes": ["Whether the gap is direct is judged in the zone of the magnetic cell, which is twice as large as the crystal's primitive cell and folds its bands.", "HSE06 with spin–orbit coupling isn't set up here for magnets.", "Spin–orbit coupling, which is left out, may change this gap.", "An atomic sphere holds only a third to three quarters of a 4d or 5d ion's spin.", "The remaining notes are on the crystal's structure and ground state.", "Without a U, r²SCAN can turn an insulating oxide or halide with moments into a metal.", "The magnetic orders were compared without spin–orbit coupling, which is strong on Ir, and can change which is lowest.", "r²SCAN can give a metal moments that are too large, or that the real one lacks, and can choose the wrong order."], "caution": "Some of these results are doubtful; see the notes after them.", "structure": {"cell": {"a": 9.556, "b": 5.5, "c": 5.577, "beta": 125.58}, "sites": [["Sr", "4i", 0.2496, 0, 0.7486], ["Ga", "2a", 0, 0, 0], ["Ir", "2d", 0, 0.5, 0.5], ["O", "4i", 0.2496, 0, 0.2025], ["O", "8j", 0.0244, 0.2504, 0.274]], "relaxed_in": "r²SCAN", "starting_structure": "a calculated one, made by putting other elements into a structure from the Materials Project or the Crystallography Open Database and relaxing it with the learned potential PET-OMat"}, "values": {"band_gap_eV": 0.93, "gap_type": "indirect", "least_direct_gap_eV": 1.25, "band_gap_with_spin_orbit_eV": null, "sizes_of_the_largest_moments_within_atomic_spheres_μB": {"Ir": 0.89, "O": 0.11}}, "ground_state": {"method": "r²SCAN", "program": "dft", "energy_above_hull_meV_per_atom": 17, "band_gap_eV": 0.0, "band_gap_with_spin_orbit_eV": 0.0, "magnetic_order": "antiferromagnetic", "kind_of_order_is_decided_in_this_method": false}, "notes_on_the_results": {"notes": ["HSE06's state is the lower of two that were found with the d or f orbitals filled differently, by 1 meV per atom.", "HSE06 can hold up moments and open a false gap in a compound of a 4d or 5d metal that is really a metal, as many ruthenates and molybdates are.", "The structure was relaxed as a metal's, since r²SCAN leaves it no gap.", "The remaining notes are on the crystal's structure and ground state.", "The magnetic order is undecided, since the lowest states are too close to rank with confidence.", "Spin–orbit coupling takes the ground state's density of states at the Fermi level from 0.28 to 0.18 per eV per atom.", "By the formula's charges, its Ir has four 5d electrons, and in an octahedron spin–orbit coupling usually leaves such an ion with no moment (J = 0). So the real crystal may well have no moments on Ir, and no order of them. In our tests K₂OsBr₆ and Ba₂YIrO₆ kept their moments even with the coupling, though both are really non-magnetic (Warzanowski et al., doi:10.1103/PhysRevB.108.125120, 2023; and Hammerath et al., arXiv:1707.06027, 2017)."]}, "run_times": {"this_property": ["HSE06 single point with band energies (20 atoms, 64 k-points, bands at 7 k-points, spin-polarised): 2.0 min on 16 vCPUs (AMD EPYC).", "PBEsol+U single point, 5 runs (20 atoms, 15 k-points, spin-polarised): 7 to 17 s each on 4 vCPUs (AMD EPYC), summing to 63 s.", "PBEsol+U search for the lowest filling of the orbitals (20 atoms, 15 k-points, spin-polarised, light settings): 1.8 min on 4 vCPUs (AMD EPYC).", "HSE06 single point with band energies, 3 runs (20 atoms, 64 k-points, spin-polarised): from 20 min (bands at 16 k-points) to 27 min (bands at 17 k-points) on 16 vCPUs (AMD EPYC), summing to 67 min.", "Together these used 19 vCPU-hours."]}}